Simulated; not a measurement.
{"film": "amorphous In–Al–Zn oxide (In:Al:Zn = 3:1:2)", "defect": "one added H", "series": "Added H atoms in amorphous In–Al–Zn oxide (In:Al:Zn = 3:1:2), from site to site", "method": "Plane-wave PAW DFT in our DFT code, at the one k-point (¼, ¼, ¼) and at the film's own fixed lattice. r²SCAN found the structures, with the middle of a smooth cutoff at 330 eV in the searches and then at 540 eV. HSE06, DD-PBE0 and HISS are single points at those structures, at 510 eV. DD-PBE0 has 1/ε∞ = 0.274 of exact exchange, by the film's calculated ε∞, and HISS is a double range-separated hybrid. An even number of electrons was relaxed without spin, and then tested for a lower magnetic state in r²SCAN, but in the hybrids only at saddles with a narrow gap. \"HSE06, relaxed\" is no single point, but has each structure converged again in HSE06. At each charge DFT relaxed starting structures about the site, and for a full shell that stayed there a learned potential proposed more. The lowest form at the site was taken, which needn't be the lowest in the cell. Where hops were searched, it then settled, step by step, into any lower minimum that it reaches with its electrons kept, either over less than 0.2 eV or, if that minimum is no hop away, by a way no higher than its lowest hop. Values are for the settled form unless they say otherwise. H was searched throughout one sphere, of radius 3.5 Å about an O, so its forms lie at different places. At +1 it's a hydroxyl. At −1 it was searched as H⁻ on metal, and separately as a hydroxyl beside two electrons that metals trap within 4.2 Å of the H, and a level takes the lower of those in each method unless it says otherwise. That second search mostly began by drawing two metals together as the O between them made way, or by making room for a lone pair on any Sn, Sb or Ge. It had no learned potential, hops or settling, so how fast its form arises is unknown, and charge 0 wasn't started from it. A hop moves an O or H by over 1.5 Å to another site, or changes what an H is bonded to. It keeps any trapped electrons at every minimum and saddle on its way, and in r²SCAN has a barrier back of at least 0.15 eV. Its barrier is r²SCAN's highest saddle over the start, with no zero-point energy or correction for images. Where it has several, those within 0.1 eV of that one were tested too, and some lower ones, as where its prefactor is large. Its rate adds the waiting time over any of them that lengthens the wait by a quarter or more in some method. An untested one may still be the slowest. A rate is along that one way, and counts no time in any minimum but the start. A hop's end may fall further. A single hop may be undone, so these aren't the activation energies of diffusion. Climbing-image nudged elastic bands (NEBs) ran towards the likeliest neighbouring minima. A saddle was sought at each hump, and any that converged was relaxed down both sides, until saddles, or NEBs with no hump, joined the two ends, or a few rounds had run. The lowest hops found are given, with each sort of end in turn. Rates are from harmonic transition-state theory with quantum modes and no thermal expansion, times Skodje and Truhlar's tunnelling factor for a parabolic barrier. A prefactor is one saddle's rate divided by exp(−barrier/kT), so it includes the zero-point energy, which the barrier leaves out. Every method's rate has r²SCAN's prefactor, in which any other mode within 15 cm⁻¹ of zero counts as 15. The modes are the whole cell's, at the lower cutoff. Structures and charges are r²SCAN's. A metal counts as bonded to O and to H within 2.65 and 2.45 Å for In, 2.35 and 2.2 Å for Al and 2.5 and 2.25 Å for Zn. A bond to O is broken or made if it passes that by 0.15 Å on both sides. Coordinates are in Å from the O, the vacant site, the H or the middle of two H.", "film's_making": "The film is modelled by 6 cubic and periodic cells of 154 atoms, with no surface and no hydrogen of their own. They're fully oxidised (In at +3, Al at +3, Zn at +2), so no cation dopes them, and they have no carriers. A learned potential cooled each from a melt, at 30 K/ps from 1,900 to 700 K, at no pressure. Its cations began mixed at random, and cells so small can't show whether they would separate. r²SCAN relaxed the cells to zero pressure, though a cube keeps a shear stress, mostly of 1 to 2 GPa, and aged them: it put a vacancy (neutral, and +2) or a proton at each O, or a hydride beside each metal atom, relaxed, undid that and relaxed again, and kept forms that were over 0.04 eV lower with no O–O or metal–metal bond. A wider search can still find lower ones. A sputtered or ALD film isn't made so, and its structure may differ.", "known_errors": "A random sample of defects was repeated, across some tens of amorphous oxides of In or Sn with various other cations. At the same structures, 55 r²SCAN barriers differed in VASP by 0.04 eV (root mean square; 5% of their mean). Against the RPA at the same structures, 227 barriers differed by 14% of their mean in r²SCAN, 8% in HSE06, 7% in DD-PBE0 and 18% in HISS (root mean squares). On average r²SCAN's were 7% lower, and HISS's 7% higher. The following tests are of the same methods in amorphous In–Ga–Zn oxides, and not in this film. At 34 sites r²SCAN's search was repeated with twice the effort and another seed. Of their 50 lowest barriers, 37 stayed within 0.05 eV. The rest moved by a median of 24%, and three several-fold, mostly as the defect began in another form. At the full cutoff and with opposite finite differences, 12 hops' r²SCAN prefactors moved by 0.08 of a decade (root mean square; 20%), but the harmonic approximation itself wasn't tested. Converged again in cells eight times as large, in r²SCAN at the lower cutoff, 61 barriers moved by 0.10 eV (root mean square; 12% of their mean), and most where the defect rearranges the film widely. Nine more had saddles whose filled level lay over r²SCAN's conduction edge or within 0.3 eV of it, and at least four of those ionised. Even with their electrons kept at the defect, the nine fell by 25% on average (17% in HSE06 at those structures), and two by over 75%. ", "lab_check": "Nothing that this method gives for defects in this film has been checked against measurements. Against six measured amorphous oxides with Sn or Mg, HSE06's gaps were on average 31% too narrow, and HISS's and DD-PBE0's 12 and 15% off (root mean squares). What follows is of the same method in oxides of In, Ga and Zn alone. We found no measurement of single hops in a film, or of H⁻'s, so only H⁺'s long-range diffusion was tested. For H⁺ in crystalline In₂O₃, HSE06's diffusivity at 450 °C was 6 times the measured one, within our bar of 30 times, but its activation energy was 44% (0.21 eV) too high, which misses our bar of 25%. In amorphous InGaZnO₄, HSE06's diffusivity (a geometric mean of eight cells) was off from four measured ones by a factor of 12 (from the logarithms' root mean square), within the bar of 30, being about 12 times too low at 100 °C and 19 times too high at 400. Its activation energy was 54% (0.44 eV) over the slope through those four, which misses the bar of 25%, and the other methods' were 46 to 68% over. The search was widened after the first comparison, in which HSE06 had a factor of 14 and 61%. The four are from one study, by way of a later paper's figure, of films rich in H whose ratio we took to be 1:1:1, and don't lie on one line: deuterium's slope up to 200 °C is 0.89 eV, and H's from 300 °C is 1.29. In crystalline ZnO, where we set no bar as measured slopes disagree, HSE06's diffusivity at 300 °C was about 85 times two measured ones, which traps may lower. Models of films' anneals and transistors' drift that were built on like calculations have missed their tests against measurements.", "cell": {"atoms": "In33 Al11 Zn22 O88", "side_Å": 12.54, "film's_density_g/cm³": 5.88}, "site": "cell 2, site 70, an O that was chosen at random, apart from its cell's others", "charges": [{"charge": "+1", "start": {"hydrogen_is": "a hydroxyl", "hydrogen": [{"nearest_O_Å": 0.984, "next_O_Å": 1.96, "between_those_O_Å": 2.92, "nearest_O's_metals": "In at 2.25 Å (6 O), In at 2.26 Å (5 O), In at 2.42 Å (5 O)", "Bader_charge_e": 0.6}]}, "search": "15 relaxations at neighbouring places, 35 NEBs and 48 saddles", "hops": [{"hop": "the proton moves to another O", "saddles_on_the_way": 1, "H_moves_Å": [2.48], "film's_change": {"furthest_move": "O by 0.41 Å"}, "saddle": {"its_unstable_mode_moves_most": "H", "hydrogen": [{"nearest_O_Å": 1.175, "next_O_Å": 1.24, "between_those_O_Å": 2.39, "nearest_O's_metals": "In at 2.10 Å (5 O), In at 2.16 Å (5 O), In at 2.36 Å (5 O)", "Bader_charge_e": 0.61}], "atoms_within_3.5_Å_of_the_moving_H_xyz": "H 0.00 0.00 0.00; O 0.90 -0.76 -0.07; O -0.66 1.05 0.08; In 1.83 1.08 -0.47; In -1.98 0.10 1.42; In 0.21 -2.20 -1.52; O -0.66 -1.47 2.34; O -1.48 -1.21 -2.26; O -2.50 -1.58 0.21; In 1.30 -2.15 1.79; In -0.92 2.87 -0.99; O 1.12 2.99 -1.02; O 0.28 -3.39 0.28", "imaginary_wavenumber_cm⁻¹": 716}, "end": {"hydrogen_is": "a hydroxyl", "hydrogen": [{"nearest_O_Å": 0.975, "next_O_Å": 1.98, "between_those_O_Å": 2.77, "nearest_O's_metals": "In at 2.16 Å (5 O), In at 2.22 Å (5 O), In at 2.33 Å (5 O)", "Bader_charge_e": 0.57}]}, "end_over_the_start_eV": {"r²SCAN": 0.44, "HSE06": 0.48, "DD-PBE0": 0.48, "HISS": 0.51, "HSE06, relaxed": 0.46}, "barrier_eV": {"r²SCAN": 0.66, "HSE06": 0.66, "DD-PBE0": 0.67, "HISS": 0.7, "HSE06, relaxed": 0.64}, "barrier's_range_across_methods": {"eV": 0.06, "percent_of_their_mean": 9}, "zero-point_change_eV": -0.13, "rates": {"100 °C": {"prefactor_THz": 800.0, "log10_of_the_rate_per_second": {"r²SCAN": 6.0, "HSE06": 6.0, "DD-PBE0": 5.9, "HISS": 5.4, "HSE06, relaxed": 6.2}, "range_in_decades": 0.8, "H's_rate_over_D's": 4.1}, "250 °C": {"prefactor_THz": 250.0, "log10_of_the_rate_per_second": {"r²SCAN": 8.0, "HSE06": 8.1, "DD-PBE0": 8.0, "HISS": 7.6, "HSE06, relaxed": 8.2}, "range_in_decades": 0.6, "H's_rate_over_D's": 2.8}, "400 °C": {"prefactor_THz": 140.0, "log10_of_the_rate_per_second": {"r²SCAN": 9.2, "HSE06": 9.2, "DD-PBE0": 9.2, "HISS": 8.9, "HSE06, relaxed": 9.3}, "range_in_decades": 0.4, "H's_rate_over_D's": 2.3}}}, {"hop": "the proton moves to another O", "saddles_on_the_way": 2, "at_the_highest": "H turns on its O", "H_moves_Å": [3.57], "film's_change": {"furthest_move": "O by 0.68 Å", "move_over_0.5_Å": "1 O", "bonds_made": "1 In–O and 1 Zn–O"}, "saddle": {"its_unstable_mode_moves_most": "H", "hydrogen": [{"nearest_O_Å": 0.964, "next_O_Å": 2.18, "between_those_O_Å": 2.83, "nearest_O's_metals": "In at 2.13 Å (6 O), In at 2.18 Å (5 O)", "Bader_charge_e": 0.54}], "atoms_within_3.5_Å_of_the_moving_H_xyz": "H 0.00 0.00 0.00; O -0.85 0.25 -0.39; O 1.11 -1.80 -0.54; In 2.02 -0.09 -1.16; In -2.00 -0.97 0.91; In -0.78 2.11 -1.53; O 1.26 1.88 -1.56; O 0.95 2.42 1.53; O -1.43 0.05 2.74; O -0.60 -2.47 1.81; Zn -0.43 1.78 2.73; O 3.40 0.35 0.23", "imaginary_wavenumber_cm⁻¹": 532}, "end": {"hydrogen_is": "a hydroxyl", "hydrogen": [{"nearest_O_Å": 0.982, "next_O_Å": 1.95, "between_those_O_Å": 2.91, "nearest_O's_metals": "Zn at 2.03 Å (4 O), Zn at 2.21 Å (4 O), In at 2.29 Å (5 O)", "Bader_charge_e": 0.59}]}, "end_over_the_start_eV": {"r²SCAN": -0.07, "HSE06": -0.07, "DD-PBE0": -0.08, "HISS": -0.12, "HSE06, relaxed": -0.07}, "barrier_eV": {"r²SCAN": 0.76, "HSE06": 0.74, "DD-PBE0": 0.73, "HISS": 0.72, "HSE06, relaxed": 0.74}, "barrier's_range_across_methods": {"eV": 0.04, "percent_of_their_mean": 5}, "zero-point_change_eV": -0.02, "rates": {"100 °C": {"prefactor_THz": 19.0, "log10_of_the_rate_per_second": {"r²SCAN": 3.0, "HSE06": 3.3, "DD-PBE0": 3.4, "HISS": 3.6, "HSE06, relaxed": 3.3}, "range_in_decades": 0.5, "H's_rate_over_D's": 1.5}, "250 °C": {"prefactor_THz": 18.0, "log10_of_the_rate_per_second": {"r²SCAN": 6.0, "HSE06": 6.1, "DD-PBE0": 6.2, "HISS": 6.3, "HSE06, relaxed": 6.1}, "range_in_decades": 0.4, "H's_rate_over_D's": 1.4}, "400 °C": {"prefactor_THz": 18.0, "log10_of_the_rate_per_second": {"r²SCAN": 7.6, "HSE06": 7.7, "DD-PBE0": 7.8, "HISS": 7.9, "HSE06, relaxed": 7.7}, "range_in_decades": 0.3, "H's_rate_over_D's": 1.4}}}, {"hop": "the proton moves to another O", "saddles_on_the_way": 1, "H_moves_Å": [3.25], "film's_change": {"furthest_move": "O by 0.43 Å"}, "saddle": {"its_unstable_mode_moves_most": "H", "hydrogen": [{"nearest_O_Å": 1.181, "next_O_Å": 1.34, "between_those_O_Å": 2.43, "nearest_O's_metals": "In at 2.12 Å (5 O), In at 2.23 Å (5 O), In at 2.28 Å (5 O)", "Bader_charge_e": 0.6}], "atoms_within_3.5_Å_of_the_moving_H_xyz": "H 0.00 0.00 0.00; O 0.46 -0.09 1.08; O -0.27 0.78 -1.06; In 0.33 2.09 0.43; O -0.34 -2.43 -0.73; In 2.68 -0.27 0.97; In -0.55 -1.07 2.67; O 2.35 1.84 0.46; In -2.17 0.99 -1.90; O -3.00 0.66 0.00; O -1.28 2.58 1.56; Al -2.64 1.50 1.47; Al -1.87 -2.88 0.03; In -0.21 -2.00 -2.81", "imaginary_wavenumber_cm⁻¹": 1133}, "end": {"hydrogen_is": "a hydroxyl", "hydrogen": [{"nearest_O_Å": 1.0, "next_O_Å": 1.73, "between_those_O_Å": 2.71, "nearest_O's_metals": "In at 2.18 Å (5 O), In at 2.19 Å (6 O), In at 2.42 Å (5 O)", "Bader_charge_e": 0.63}]}, "end_over_the_start_eV": {"r²SCAN": -0.46, "HSE06": -0.47, "DD-PBE0": -0.47, "HISS": -0.5, "HSE06, relaxed": -0.47}, "barrier_eV": {"r²SCAN": 1.1, "HSE06": 1.1, "DD-PBE0": 1.12, "HISS": 1.16, "HSE06, relaxed": 1.1}, "barrier's_range_across_methods": {"eV": 0.06, "percent_of_their_mean": 5}, "zero-point_change_eV": -0.13, "rates": {"100 °C": {"prefactor_THz": 1600.0, "log10_of_the_rate_per_second": {"r²SCAN": 0.4, "HSE06": 0.3, "DD-PBE0": 0.1, "HISS": -0.4, "HSE06, relaxed": 0.4}, "range_in_decades": 0.8, "H's_rate_over_D's": 6.1}, "250 °C": {"prefactor_THz": 380.0, "log10_of_the_rate_per_second": {"r²SCAN": 4.0, "HSE06": 4.0, "DD-PBE0": 3.8, "HISS": 3.4, "HSE06, relaxed": 4.0}, "range_in_decades": 0.6, "H's_rate_over_D's": 3.3}, "400 °C": {"prefactor_THz": 190.0, "log10_of_the_rate_per_second": {"r²SCAN": 6.1, "HSE06": 6.0, "DD-PBE0": 5.9, "HISS": 5.6, "HSE06, relaxed": 6.1}, "range_in_decades": 0.5, "H's_rate_over_D's": 2.5}}}]}, {"charge": "−1", "start": {"hydrogen_is": "H on metal", "hydrogen": [{"nearest_O_Å": 2.867, "its_metals": "In at 1.86 Å (4 O), In at 1.97 Å (5 O)", "Bader_charge_e": -0.45}]}, "search": "22 relaxations at neighbouring places, 24 NEBs and 27 saddles", "ionising": "It can give electrons to the conduction band, as it becomes a hydroxyl. In r²SCAN the lowest such way found has its top 1.36 eV over the start. That is only an upper bound, and has no rate, since the band lies well over its true edge at this k-point.", "hops": [{"hop": "H moves among the metals", "saddles_on_the_way": 2, "H_moves_Å": [2.33], "film's_change": {"furthest_move": "O by 2.19 Å", "move_over_0.5_Å": "13 O, 5 Zn and 2 In", "bonds_broken": "4 In–O, 1 Al–O and 8 Zn–O", "bonds_made": "5 In–O and 8 Zn–O"}, "saddle": {"its_unstable_mode_moves_most": "H", "hydrogen": [{"nearest_O_Å": 2.476, "its_metals": "In at 1.85 Å (4 O)", "Bader_charge_e": -0.44}], "atoms_within_3.5_Å_of_the_moving_H_xyz": "H 0.00 0.00 0.00; In -0.36 1.55 0.96; O -0.94 -2.29 0.04; O -1.00 2.27 -0.88; O 0.15 0.34 2.66; In -0.79 -1.70 -2.00; In 2.12 0.04 1.90; O 1.67 2.06 1.08; O 1.31 -1.43 -2.16; O 1.58 1.60 -2.31; In 0.84 -3.06 0.78; Zn 2.84 1.32 -0.96; O 3.38 -0.11 0.15; O -2.72 -0.67 -1.96; In -2.86 1.42 -1.26", "imaginary_wavenumber_cm⁻¹": 102}, "end": {"hydrogen_is": "H on metal", "hydrogen": [{"nearest_O_Å": 2.563, "its_metals": "In at 1.89 Å (5 O), In at 2.08 Å (4 O)", "Bader_charge_e": -0.44}]}, "end_over_the_start_eV": {"r²SCAN": 0.59, "HSE06": 0.63, "DD-PBE0": 0.63, "HISS": 0.7, "HSE06, relaxed": 0.63}, "barrier_eV": {"r²SCAN": 1.0, "HSE06": 1.05, "DD-PBE0": 1.05, "HISS": 1.12, "HSE06, relaxed": 1.06}, "barrier's_range_across_methods": {"eV": 0.12, "percent_of_their_mean": 11}, "zero-point_change_eV": -0.06, "other_saddles_that_slow_it": [{"over_r²SCAN's_highest_eV": {"r²SCAN": -0.05, "HSE06": 0.0, "DD-PBE0": 0.02, "HISS": 0.09}, "imaginary_wavenumber_cm⁻¹": 74, "zero-point_change_eV": -0.06, "prefactor_THz": {"100 °C": 2300.0, "250 °C": 2000.0, "400 °C": 1900.0}}], "rates": {"100 °C": {"prefactor_THz": 350.0, "log10_of_the_rate_per_second": {"r²SCAN": 1.1, "HSE06": 0.3, "DD-PBE0": 0.2, "HISS": -1.1, "HSE06, relaxed": 0.2}, "range_in_decades": 2.1, "H's_rate_over_D's": 1.3}, "250 °C": {"prefactor_THz": 290.0, "log10_of_the_rate_per_second": {"r²SCAN": 4.8, "HSE06": 4.3, "DD-PBE0": 4.3, "HISS": 3.4, "HSE06, relaxed": 4.2}, "range_in_decades": 1.4, "H's_rate_over_D's": 1.2}, "400 °C": {"prefactor_THz": 270.0, "log10_of_the_rate_per_second": {"r²SCAN": 6.9, "HSE06": 6.5, "DD-PBE0": 6.5, "HISS": 5.8, "HSE06, relaxed": 6.4}, "range_in_decades": 1.1, "H's_rate_over_D's": 1.1}}, "notes": ["Its rates, and H's over D's (in r²SCAN), count the other saddle given too, while the barrier and the prefactor beside them are those of r²SCAN's highest alone. A height over it is from single points at both saddles, as the search left them, with spin tested only at a narrow gap. Relaxed HSE06 takes HSE06's."]}, {"hop": "from H on metal to a hydroxyl", "saddles_on_the_way": 1, "H_moves_Å": [2.11], "film's_change": {"furthest_move": "O by 1.07 Å", "move_over_0.5_Å": "7 O, 2 Zn and 2 In", "bonds_broken": "2 In–O and 6 Zn–O", "bonds_made": "3 In–O and 5 Zn–O"}, "saddle": {"its_unstable_mode_moves_most": "H", "hydrogen": [{"nearest_O_Å": 1.526, "its_metals": "In at 1.84 Å (4 O), In at 2.40 Å (5 O)", "Bader_charge_e": -0.05}], "atoms_within_3.5_Å_of_the_moving_H_xyz": "H 0.00 0.00 0.00; O 0.84 1.25 0.28; In -0.06 -0.76 1.68; In -0.97 2.18 -0.23; O 1.86 -0.83 -1.52; In -2.38 -0.91 -0.45; In 1.75 1.24 -1.73; O -0.32 1.54 -2.30; O 1.97 -0.39 1.97; O -2.79 1.19 -0.20; O -1.34 0.59 2.69; Al 2.56 1.20 1.43", "imaginary_wavenumber_cm⁻¹": 1303}, "end": {"hydrogen_is": "a hydroxyl", "hydrogen": [{"nearest_O_Å": 0.982, "next_O_Å": 1.88, "between_those_O_Å": 2.73, "nearest_O's_metals": "In at 2.13 Å (5 O), Al at 2.27 Å (5 O), In at 2.31 Å (6 O), In at 2.61 Å (4 O)", "Bader_charge_e": 0.56}], "trapped_electrons": {"of_the_highest_filled_level": "In with 4 O has 22% (and gains 0.69 e), In with 5 O has 16% (and gains 0.46 e)", "closest_of_those_metals": "In–In at 2.92 Å, against 3.59 in the perfect film"}}, "end_over_the_start_eV": {"r²SCAN": 0.36, "HSE06": 0.28, "DD-PBE0": 0.29, "HISS": 0.4, "HSE06, relaxed": 0.29}, "barrier_eV": {"r²SCAN": 1.8, "HSE06": 1.87, "DD-PBE0": 1.91, "HISS": 2.13, "HSE06, relaxed": 1.87}, "barrier's_range_across_methods": {"eV": 0.33, "percent_of_their_mean": 17}, "zero-point_change_eV": -0.07, "rates": {"100 °C": {"prefactor_THz": 3200.0, "log10_of_the_rate_per_second": {"r²SCAN": -8.8, "HSE06": -9.7, "DD-PBE0": -10.3, "HISS": -13.2, "HSE06, relaxed": -9.8}, "range_in_decades": 4.4, "H's_rate_over_D's": 3.6}, "250 °C": {"prefactor_THz": 1100.0, "log10_of_the_rate_per_second": {"r²SCAN": -2.3, "HSE06": -2.9, "DD-PBE0": -3.3, "HISS": -5.5, "HSE06, relaxed": -3.0}, "range_in_decades": 3.2, "H's_rate_over_D's": 2.0}, "400 °C": {"prefactor_THz": 760.0, "log10_of_the_rate_per_second": {"r²SCAN": 1.4, "HSE06": 0.9, "DD-PBE0": 0.6, "HISS": -1.0, "HSE06, relaxed": 0.9}, "range_in_decades": 2.5, "H's_rate_over_D's": 1.7}}}]}], "note_on_the_runs": "A run of rough relaxations has up to four, with the time of all and the steps of the longest.", "run_times": ["rough r²SCAN relaxations of a search, in our DFT code, 10 runs (155 atoms): 155 to 1,386 s each on 4 vCPUs (AMD EPYC, Intel Xeon).", "rough r²SCAN bands, with their saddles and descents, in our DFT code, 59 runs (155 atoms): 171 to 10,351 s each on 4 vCPUs (AMD EPYC, AMD EPYC 9755, Intel Xeon).", "r²SCAN saddle search and single point, in our DFT code, 6 runs (155 atoms): 217 to 610 s each on 8 vCPUs (AMD EPYC, Intel Xeon).", "single points in HSE06, DD-PBE0, HISS, with the search for lower states, in our DFT code, 10 runs (155 atoms): 35 to 86 s each on one H100.", "HSE06 saddle search and single point, in our DFT code, 5 runs (155 atoms): 25 to 36 s each on one H100.", "r²SCAN relaxation and single point, in our DFT code, 5 runs (155 atoms): 194 to 703 s each on 8 vCPUs (AMD EPYC, Intel Xeon).", "HSE06 relaxation and single point, in our DFT code, 5 runs (155 atoms): 20 to 36 s each on one H100.", "the whole cell's rough r²SCAN force constants, by finite differences, in our DFT code, 8 runs (155 atoms): 152 to 202 s each on one H100.", "single points in r²SCAN, HSE06, DD-PBE0, HISS, with the search for lower states, in our DFT code, 2 runs (155 atoms): 37 to 70 s each on one H100."]}